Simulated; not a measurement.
{"material": "amorphous SiO₂/largely crystalline HfO₂ with an oxide layer of 75% Sc and 25% Ba", "family": "dipole layers between amorphous silica and largely crystalline hafnia", "design": {"dopant": "Ba", "codopant": "Sc", "share": 75}, "added_cations_1e14_per_cm2": {"Ba": 1.81, "Sc": 5.44}, "method": "Learned potentials made this structure. NEP89 quenched the two films, and PET-MAD relaxed them, and then, with every mass set to 25 u, melted the middle of the stack at 5000 K, held it at 3200 K for 4.5 ps, cooled it to 1400 K in 9 ps and then to 100 K, and relaxed it. r²SCAN at 500 eV (PAW, Γ point, dipole correction) then relaxed it for up to 12 steps, towards 0.12 eV/Å. Atoms tagged 0 stayed where the potentials put them, and those tagged 2 moved as one body. The undoped stacks' and crystalline oxides' values were calculated beforehand in the DFT code, with the same PAW files. A threshold shift is the vacuum step of a blank, which is the same stack with a layer of HfO₂, less this stack's.", "check_against_measurements": "This method missed its check: for six elements, differences between mean shifts were 0.32 V off, where 0.25 was allowed and predicting no change gives 0.44. That supports a large change's direction, and not its size. The other quantities are unchecked. No measured shift was compared for Ba. Measured with Sc alone, in other stacks: −0.05 V for a whole film of its oxide, with fixed charge taken out (Adachi et al., ECS Transactions 11(4), 157, 2007).", "limits": "There is no silicon channel, gate metal or fixed charge, and the layer was put at the interface by hand. The potentials have no explicit long-range electrostatics. PET-MAD's energies favour large dipoles more than r²SCAN's do, so it probably exaggerates differences between layers. The slab's free faces can set its gap. The melt's height is fixed by an assumed volume for each oxide, which the added thickness mostly repeats.", "note": "This is one small glass. Its step scatters from glass to glass by 0.6 to 1.2 V, depending on the layer, so only the mean of many is a prediction. A state's shares are as the DFT code divides it among the atoms, and another division would give other shares.", "zero_of_the_shifts": "The blank only adds HfO₂ to HfO₂, which should shift nothing, yet its vacuum step lies 0.26 ± 0.05 V from that of the stack with no layer, for an unknown cause. So the zero of these shifts is unsure by about that much, and those from the blank were mostly more negative than the measured ones.", "threshold_shift_of_all_cells_V": {"mean": -0.555, "standard_error": 0.081, "cells": 128, "mean_from_the_stack_with_no_layer": -0.291}, "r2SCAN": {"vacuum_step_hafnia_less_silica_eV": 0.936, "slab_gap_eV": 4.222, "highest_filled_state_shares": {"Si": 0.0, "O": 0.95, "Hf": 0.05, "Sc": 0.0, "Ba": 0.0}, "lowest_empty_state_shares": {"Si": 0.03, "O": 0.49, "Hf": 0.37, "Sc": 0.1, "Ba": 0.01}, "threshold_shift_V": -1.332, "largest_force_left_eV_per_angstrom": 0.077, "dopants": {"Ba": {"effective_coordination_number": 5.99, "oxygen_bond_angstrom": 2.725, "share_of_its_oxygens_on_Si": 0.93, "share_of_its_oxygens_on_Hf": 0.07}, "Sc": {"effective_coordination_number": 4.61, "oxygen_bond_angstrom": 2.044, "share_of_its_oxygens_on_Si": 0.56, "share_of_its_oxygens_on_Hf": 0.56}}, "Si_O_Si_bridges": 38, "oxygens_on_one_Si": 20, "O_O_bonds": 0}, "structure_from_the_learned_potentials": {"cell_angstrom": [10.5, 10.5, 30.0], "elements": "Si O O Si Si Si Si O O Si Si O Si O O O O O O Si O O Si O O O O Si O Si O Si O O O O O O Si O O O Si O Si O Si Si O Si O Si Si O O Si O O O O O O O Si O Si O O O O O O O O O O Hf O O O O O O Hf Hf O Hf Hf Hf Hf O Hf O O Hf Hf Hf O O O O O O Hf Hf O O O O O O O Hf O O Hf O O O O O Hf O Hf O O O O O O O Hf O Hf O Hf Hf O O O Hf O Hf Hf O O O Sc O O Sc Sc O Sc O Ba Ba O O Sc Sc O O", "tags": "1110011111001010100011011001101010001010101110000111001010011011011101011112112112111111121112112111212211211121221112212111221212211211211122111111111111111111111", "positions_angstrom": [[4.318, 9.719, 15.723], [3.471, 4.807, 10.674], [3.792, 8.226, 11.884], [3.596, 3.694, 6.679], [5.059, 10.08, 8.499], [8.358, 2.336, 14.103], [4.418, 4.848, 11.991], [10.41, 9.465, 12.246], [7.554, 1.608, 15.316], [1.315, 5.655, 16.56], [6.963, 6.134, 8.266], [6.933, 4.547, 8.557], [0.597, 10.238, 11.015], [4.485, 0.013, 5.288], [5.756, 5.673, 11.543], [4.47, 0.942, 7.803], [1.01, 1.26, 11.333], [0.477, 1.61, 7.946], [4.698, 9.013, 7.351], [1.615, 8.083, 7.138], [4.951, 3.464, 12.648], [10.224, 5.912, 9.435], [4.222, 6.594, 6.632], [0.296, 4.875, 11.989], [8.986, 3.762, 10.225], [10.227, 4.294, 7.288], [6.672, 10.283, 8.665], [3.409, 9.578, 11.14], [9.256, 1.258, 13.314], [5.058, 1.201, 6.286], [9.394, 3.53, 14.585], [3.952, 9.093, 5.887], [10.008, 10.366, 9.782], [4.401, 7.62, 5.351], [2.312, 8.982, 5.929], [0.42, 6.954, 7.065], [3.938, 5.691, 13.326], [8.428, 6.353, 7.564], [3.042, 3.682, 9.558], [5.656, 6.439, 7.374], [1.254, 1.954, 14.905], [4.059, 3.789, 8.226], [2.528, 1.781, 11.679], [3.245, 2.248, 10.275], [7.583, 3.398, 9.514], [4.502, 2.638, 5.835], [7.608, 0.792, 7.766], [0.862, 3.185, 7.763], [8.03, 2.126, 8.638], [7.054, 6.543, 11.2], [7.838, 6.522, 16.985], [9.761, 5.077, 10.795], [9.959, 5.845, 7.804], [2.048, 3.235, 6.663], [6.966, 7.698, 12.401], [10.395, 0.1, 8.2], [6.902, 7.048, 9.653], [1.39, 3.783, 9.19], [3.802, 5.15, 6.03], [4.48, 9.764, 9.936], [1.895, 9.376, 10.534], [8.996, 0.065, 7.337], [2.4, 2.992, 12.685], [6.198, 2.511, 12.122], [0.916, 9.347, 7.939], [7.74, 7.614, 14.024], [6.442, 2.979, 10.562], [3.305, 0.395, 12.088], [6.688, 1.162, 6.45], [2.003, 7.041, 17.07], [2.917, 7.122, 7.547], [8.513, 5.966, 11.406], [0.771, 0.592, 20.357], [1.25, 3.706, 20.173], [8.777, 10.116, 20.264], [6.725, 0.309, 24.712], [5.938, 7.254, 17.028], [6.338, 7.264, 14.801], [8.655, 6.085, 23.071], [8.847, 5.155, 19.643], [4.434, 7.582, 18.467], [9.919, 4.045, 22.33], [7.45, 3.065, 12.97], [7.429, 3.58, 18.952], [8.521, 5.009, 15.749], [4.75, 5.617, 16.718], [2.621, 1.591, 16.229], [5.43, 6.877, 20.106], [0.173, 2.393, 21.341], [5.253, 5.885, 23.581], [9.132, 7.614, 20.844], [5.53, 2.369, 21.74], [0.776, 0.603, 17.301], [3.565, 9.476, 23.539], [6.783, 10.371, 19.929], [10.32, 5.991, 21.683], [7.592, 7.663, 22.365], [6.772, 4.427, 15.234], [6.044, 5.028, 19.135], [3.073, 2.018, 18.167], [6.637, 4.886, 24.555], [0.686, 8.898, 15.071], [0.357, 7.586, 22.835], [5.485, 9.928, 23.521], [2.488, 7.134, 19.185], [6.285, 8.564, 20.99], [7.399, 2.752, 22.622], [6.232, 6.108, 21.822], [7.917, 0.565, 18.036], [3.51, 5.33, 19.65], [1.977, 2.548, 22.456], [3.499, 7.547, 21.071], [2.729, 0.62, 22.284], [6.051, 7.956, 23.691], [8.769, 3.731, 17.419], [8.959, 7.151, 18.678], [4.277, 3.006, 20.254], [6.37, 0.341, 21.904], [4.611, 4.172, 22.558], [5.952, 2.827, 17.649], [3.498, 6.616, 24.083], [2.922, 4.167, 21.356], [10.23, 5.801, 17.07], [9.883, 0.475, 18.736], [8.534, 9.342, 22.982], [9.878, 0.877, 22.426], [8.835, 6.479, 14.257], [8.89, 2.472, 24.661], [0.57, 6.314, 19.586], [1.826, 5.711, 22.049], [4.445, 1.362, 23.108], [10.475, 4.296, 18.688], [1.337, 5.239, 14.999], [8.167, 1.001, 23.542], [9.88, 8.825, 18.085], [10.135, 9.446, 21.732], [8.291, 4.128, 23.756], [4.59, 0.826, 15.498], [3.822, 0.256, 20.775], [9.59, 2.5, 19.495], [2.448, 7.744, 22.839], [1.444, 9.675, 22.587], [6.38, 1.014, 16.833], [4.15, 3.85, 18.201], [3.042, 9.972, 16.729], [6.843, 2.037, 20.126], [6.979, 7.737, 18.835], [1.148, 9.042, 16.974], [6.003, 0.966, 12.229], [5.729, 9.254, 16.403], [9.988, 10.123, 14.167], [3.319, 0.127, 18.929], [5.35, 0.159, 18.53], [4.861, 4.514, 15.068], [3.723, 3.296, 16.089], [7.763, 10.129, 11.426], [1.221, 7.176, 13.154], [3.889, 8.683, 14.587], [2.024, 9.014, 18.999], [0.854, 3.554, 13.8], [4.858, 7.54, 13.362], [8.268, 9.114, 14.122], [1.791, 4.46, 17.582]]}, "structure_after_r2SCAN": {"cell_angstrom": [10.5, 10.5, 30.0], "elements": "Si O O Si Si Si Si O O Si Si O Si O O O O O O Si O O Si O O O O Si O Si O Si O O O O O O Si O O O Si O Si O Si Si O Si O Si Si O O Si O O O O O O O Si O Si O O O O O O O O O O Hf O O O O O O Hf Hf O Hf Hf Hf Hf O Hf O O Hf Hf Hf O O O O O O Hf Hf O O O O O O O Hf O O Hf O O O O O Hf O Hf O O O O O O O Hf O Hf O Hf Hf O O O Hf O Hf Hf O O O Sc O O Sc Sc O Sc O Ba Ba O O Sc Sc O O", "tags": "1110011111001010100011011001101010001010101110000111001010011011011101011112112112111111121112112111212211211121221112212111221212211211211122111111111111111111111", "positions_angstrom": [[3.982, 9.639, 15.641], [3.426, 4.881, 10.604], [3.769, 8.264, 11.844], [3.596, 3.694, 6.679], [5.059, 10.08, 8.499], [8.094, 2.332, 13.992], [4.36, 4.884, 11.926], [10.443, 9.571, 12.252], [7.202, 1.64, 15.16], [1.027, 5.568, 16.433], [6.963, 6.134, 8.266], [6.933, 4.547, 8.557], [0.592, 10.296, 10.991], [4.485, 0.013, 5.288], [5.729, 5.683, 11.536], [4.47, 0.942, 7.803], [0.976, 1.34, 11.26], [0.477, 1.61, 7.946], [4.698, 9.013, 7.351], [1.615, 8.083, 7.138], [4.793, 3.447, 12.517], [10.202, 5.88, 9.436], [4.222, 6.594, 6.632], [0.196, 4.81, 11.984], [8.888, 3.756, 10.263], [10.227, 4.294, 7.288], [6.672, 10.283, 8.665], [3.378, 9.62, 11.123], [8.967, 1.261, 13.169], [5.058, 1.201, 6.286], [9.162, 3.482, 14.526], [3.952, 9.093, 5.887], [9.99, 10.376, 9.767], [4.401, 7.62, 5.351], [2.312, 8.982, 5.929], [0.42, 6.954, 7.065], [3.825, 5.69, 13.245], [8.428, 6.353, 7.564], [3.032, 3.697, 9.55], [5.656, 6.439, 7.374], [0.88, 1.634, 14.616], [4.059, 3.789, 8.226], [2.482, 1.82, 11.696], [3.247, 2.295, 10.317], [7.52, 3.378, 9.507], [4.502, 2.638, 5.835], [7.608, 0.792, 7.766], [0.862, 3.185, 7.763], [8.03, 2.126, 8.638], [7.011, 6.585, 11.198], [7.512, 6.452, 16.895], [9.68, 5.071, 10.789], [9.959, 5.845, 7.804], [2.048, 3.235, 6.663], [6.895, 7.749, 12.366], [10.395, 0.1, 8.2], [6.862, 7.053, 9.636], [1.39, 3.783, 9.19], [3.802, 5.15, 6.03], [4.465, 9.806, 9.932], [1.884, 9.449, 10.47], [8.996, 0.065, 7.337], [2.297, 2.994, 12.74], [6.049, 2.5, 12.016], [0.916, 9.347, 7.939], [7.672, 7.744, 14.002], [6.308, 2.935, 10.45], [3.222, 0.413, 12.102], [6.688, 1.162, 6.45], [1.649, 6.978, 16.946], [2.917, 7.122, 7.547], [8.483, 6.026, 11.382], [0.361, 0.588, 20.197], [0.827, 3.702, 20.032], [8.383, 10.09, 20.091], [6.298, 0.299, 24.556], [5.605, 7.195, 16.9], [6.242, 7.427, 14.749], [8.228, 6.076, 22.915], [8.461, 5.125, 19.484], [4.043, 7.54, 18.302], [9.492, 4.035, 22.174], [7.279, 3.131, 12.836], [7.017, 3.558, 18.768], [8.197, 5.003, 15.598], [4.406, 5.58, 16.522], [2.261, 1.477, 16.064], [5.026, 6.858, 19.955], [-0.252, 2.385, 21.192], [4.825, 5.876, 23.425], [8.71, 7.596, 20.701], [5.103, 2.366, 21.593], [0.368, 0.542, 17.09], [3.138, 9.467, 23.383], [6.395, 10.378, 19.793], [9.891, 5.971, 21.542], [7.164, 7.654, 22.209], [6.446, 4.498, 15.014], [5.64, 4.996, 18.976], [2.665, 1.917, 18.001], [6.21, 4.877, 24.399], [0.517, 8.897, 14.959], [-0.07, 7.577, 22.679], [5.058, 9.918, 23.365], [2.094, 7.085, 19.062], [5.877, 8.56, 20.829], [6.972, 2.742, 22.466], [5.813, 6.094, 21.662], [7.542, 0.582, 17.878], [3.119, 5.299, 19.517], [1.55, 2.539, 22.3], [3.092, 7.525, 20.923], [2.302, 0.611, 22.128], [5.623, 7.946, 23.535], [8.369, 3.712, 17.258], [8.573, 7.136, 18.577], [3.821, 2.959, 20.098], [5.943, 0.331, 21.748], [4.184, 4.163, 22.402], [5.535, 2.801, 17.46], [3.071, 6.607, 23.927], [2.492, 4.158, 21.222], [9.933, 5.684, 16.877], [9.504, 0.454, 18.583], [8.106, 9.333, 22.827], [9.45, 0.867, 22.27], [8.682, 6.524, 14.217], [8.462, 2.463, 24.505], [0.149, 6.314, 19.426], [1.398, 5.702, 21.893], [4.018, 1.353, 22.952], [10.072, 4.266, 18.53], [1.134, 5.137, 14.88], [7.74, 0.992, 23.386], [9.494, 8.788, 17.933], [9.712, 9.432, 21.598], [7.864, 4.118, 23.6], [4.204, 0.741, 15.334], [3.414, 0.213, 20.644], [9.189, 2.47, 19.323], [2.021, 7.734, 22.683], [1.016, 9.666, 22.431], [6.021, 0.981, 16.67], [3.708, 3.768, 18.082], [2.694, 9.899, 16.625], [6.425, 2.041, 19.974], [6.587, 7.68, 18.705], [0.781, 8.964, 16.887], [5.881, 0.959, 12.17], [5.404, 9.248, 16.33], [10.07, 10.384, 14.154], [2.971, 0.051, 18.793], [4.982, 0.169, 18.389], [4.513, 4.404, 14.952], [3.281, 3.202, 15.917], [7.751, 10.145, 11.479], [1.105, 7.22, 13.184], [3.624, 8.522, 14.554], [1.631, 8.97, 18.87], [0.606, 3.508, 13.669], [4.77, 7.516, 13.334], [8.261, 9.212, 14.059], [1.486, 4.399, 17.489]]}, "run_times": ["melt and quench of 2 cells with the learned potential PET-MAD, 64 runs (163 atoms): 2,089 to 5,390 s each on 4 vCPUs (AMD EPYC, Intel Xeon).", "r²SCAN relaxation, 128 runs (163 atoms): 116 to 1,160 s each on 16 vCPUs (AMD EPYC, Intel Xeon).", "HSE06 single point, 4 runs (163 atoms): 442 to 1,558 s each on 16 vCPUs (AMD EPYC, Intel Xeon)."]}